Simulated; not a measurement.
{"formula": "Pb3O5", "space_group": "Cmce", "property": "Bader charges", "method": {"name": "r²SCAN, with Bader's analysis of the density", "program": "our DFT code", "known_error": "In our tests on over 100 crystals, our DFT code's and VASP's mean charges of an element differed by 0.01 e in the median, and by about 0.3 e at most, in perchlorates, where our DFT code's match a calculation with all the electrons."}, "notes": ["Sites are numbered by element in the order of the structure's list, and are given only where an element's atoms differ by 0.05 e or more.", "A Bader charge is not an oxidation state: in a salt it's usually smaller, and in an alloy it also counts how the atoms share the space.", "Our own script averages the atoms' charges, and gives any maximum of the density on a bond between two like atoms of a non-metal or metalloid to those atoms.", "The values leave out spin–orbit coupling.", "The remaining notes are on the crystal's structure and ground state.", "The gap in r²SCAN is typically 20 to 30% too narrow, by our tests."], "structure": {"cell": {"a": 7.918, "b": 22.61, "c": 10.901}, "sites": [["Pb", "4a", 0, 0, 0], ["Pb", "4b", 0.5, 0, 0], ["Pb", "8e", 0.25, 0.0806, 0.25], ["Pb", "8e", 0.25, 0.2626, 0.25], ["Pb", "8e", 0.25, 0.4202, 0.25], ["Pb", "8f", 0, 0.1651, 0.0007], ["Pb", "8f", 0, 0.1739, 0.5072], ["O", "8f", 0, 0.0756, 0.1054], ["O", "8f", 0, 0.0754, 0.8361], ["O", "8f", 0, 0.0883, 0.4254], ["O", "8f", 0, 0.2434, 0.6692], ["O", "16g", 0.2029, 0.2015, 0.3931], ["O", "16g", 0.2153, 0.0085, 0.6233], ["O", "16g", 0.2236, 0.1547, 0.6255]], "relaxed_in": "r²SCAN", "starting_structure": "a calculated one from the Materials Project"}, "values": {"mean_charges_e": {"Pb": 1.88, "O": -1.13}, "charges_of_unlike_sites_e": {"Pb1": 2.06, "Pb2": 2.14, "Pb3": 1.44, "Pb4": 2.09, "Pb5": 2.13, "Pb6": 1.43, "Pb7": 2.11}, "mean_basin_volumes_Å3": {"Pb": 17.2, "O": 14.1}}, "ground_state": {"method": "r²SCAN", "program": "our DFT code", "energy_above_hull_meV_per_atom": 53, "magnetic_order": "none"}, "run_times": {"this_property": ["Our DFT code, r²SCAN single point with Bader charges (64 atoms, 48 k-points): 82 s on 16 vCPUs (AMD EPYC)."]}}